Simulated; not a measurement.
{"material": "amorphous SiO₂/largely crystalline HfO₂ with an oxide layer of 75% V and 25% Sc", "family": "dipole layers between amorphous silica and largely crystalline hafnia", "design": {"dopant": "V", "codopant": "Sc", "share": 25}, "added_cations_1e14_per_cm2": {"Sc": 1.81, "V": 5.44}, "method": "Learned potentials made this structure. NEP89 quenched the two films, and PET-MAD relaxed them, and then, with every mass set to 25 u, melted the middle of the stack at 5000 K, held it at 3200 K for 4.5 ps, cooled it to 1400 K in 9 ps and then to 100 K, and relaxed it. r²SCAN at 500 eV (PAW, Γ point, dipole correction) then relaxed it for up to 12 steps, towards 0.12 eV/Å. Atoms tagged 0 stayed where the potentials put them, and those tagged 2 moved as one body. The undoped stacks' and crystalline oxides' values were calculated beforehand in the DFT code, with the same PAW files. A threshold shift is the vacuum step of a blank, which is the same stack with a layer of HfO₂, less this stack's.", "check_against_measurements": "This method missed its check: for six elements, differences between mean shifts were 0.32 V off, where 0.25 was allowed and predicting no change gives 0.44. That supports a large change's direction, and not its size. The other quantities are unchecked. Measured with Sc alone, in other stacks: −0.05 V for a whole film of its oxide, with fixed charge taken out (Adachi et al., ECS Transactions 11(4), 157, 2007). No measured shift was compared for V.", "limits": "There is no silicon channel, gate metal or fixed charge, and the layer was put at the interface by hand. The potentials have no explicit long-range electrostatics. PET-MAD's energies favour large dipoles more than r²SCAN's do, so it probably exaggerates differences between layers. The slab's free faces can set its gap. The melt's height is fixed by an assumed volume for each oxide, which the added thickness mostly repeats.", "note": "This is one small glass. Its step scatters from glass to glass by 0.6 to 1.2 V, depending on the layer, so only the mean of many is a prediction. A state's shares are as the DFT code divides it among the atoms, and another division would give other shares.", "zero_of_the_shifts": "The blank only adds HfO₂ to HfO₂, which should shift nothing, yet its vacuum step lies 0.26 ± 0.05 V from that of the stack with no layer, for an unknown cause. So the zero of these shifts is unsure by about that much, and those from the blank were mostly more negative than the measured ones. This layer's mean shift is negative from the blank and positive from the stack with no layer, so the calculation doesn't show which way it moves a threshold.", "threshold_shift_of_all_cells_V": {"mean": -0.127, "standard_error": 0.072, "cells": 121, "mean_from_the_stack_with_no_layer": 0.141}, "r2SCAN": {"vacuum_step_hafnia_less_silica_eV": -1.479, "slab_gap_eV": 2.425, "highest_filled_state_shares": {"O": 0.95, "Si": 0.0, "Hf": 0.04, "V": 0.01, "Sc": 0.0}, "lowest_empty_state_shares": {"O": 0.23, "Si": 0.0, "Hf": 0.04, "V": 0.74, "Sc": 0.0}, "threshold_shift_V": 0.09, "largest_force_left_eV_per_angstrom": 0.523, "dopants": {"Sc": {"effective_coordination_number": 4.9, "oxygen_bond_angstrom": 2.063, "share_of_its_oxygens_on_Si": 0.33, "share_of_its_oxygens_on_Hf": 0.33}, "V": {"effective_coordination_number": 3.88, "oxygen_bond_angstrom": 1.719, "share_of_its_oxygens_on_Si": 0.0, "share_of_its_oxygens_on_Hf": 0.75}}, "Si_O_Si_bridges": 48, "oxygens_on_one_Si": 1, "O_O_bonds": 0}, "structure_from_the_learned_potentials": {"cell_angstrom": [10.5, 10.5, 30.0], "elements": "O O O Si O O Si Si O O O O O O Si O O Si Si O O O Si O O Si Si Si Si O O O Si Si O O O O O O O O O Si O Si O O O O O O Si Si Si O Si O Si O Si O O Si O Si Si O O O O O O O Hf O O O Hf O O O Hf O O O O Hf Hf Hf O Hf Hf Hf O Hf Hf O Hf O Hf Hf O O O Hf Hf O O O O O Hf O O O Hf O O O Hf Hf O Hf O Hf Hf O O O O O O O O O Hf O O O O O O O O O O V V O O O O O V O O O O O O V O V Sc O O Sc V O", "tags": "00101011101100111000011000001111010101111000110011001100011111110000110021212221121112122211212111211121221221111212221222212111111222112222121211111111111111111111111111", "positions_angstrom": [[1.993, 1.491, 9.004], [4.124, 2.274, 7.607], [10.05, 8.794, 12.651], [9.264, 4.665, 6.083], [8.785, 9.278, 10.408], [5.684, 2.677, 5.576], [4.631, 9.983, 9.653], [3.752, 4.046, 11.315], [7.951, 1.17, 10.212], [8.797, 4.752, 7.637], [7.355, 8.42, 12.38], [0.736, 5.732, 9.802], [2.145, 7.383, 8.067], [10.11, 0.345, 8.759], [6.425, 5.4, 10.632], [8.247, 1.145, 16.753], [3.57, 3.547, 9.793], [0.971, 0.713, 7.996], [4.201, 2.12, 6.001], [4.209, 0.537, 5.639], [8.827, 8.846, 6.092], [4.151, 2.822, 12.272], [8.639, 10.488, 9.338], [0.707, 1.694, 6.714], [6.186, 9.282, 6.072], [2.077, 8.446, 6.834], [9.853, 7.606, 6.402], [4.667, 9.713, 6.46], [4.643, 1.32, 12.1], [4.762, 8.066, 12.089], [7.765, 5.184, 11.518], [6.579, 4.598, 9.227], [0.854, 7.152, 9.032], [8.935, 4.054, 11.367], [7.365, 2.613, 7.706], [5.047, 5.018, 11.37], [4.688, 10.034, 8.048], [3.537, 8.84, 9.924], [0.735, 6.658, 12.479], [0.713, 8.268, 10.246], [4.02, 0.676, 13.462], [10.065, 7.369, 8.028], [2.804, 2.816, 5.428], [7.881, 3.848, 8.624], [4.238, 0.751, 10.614], [7.771, 1.442, 11.813], [1.689, 9.894, 7.439], [1.978, 3.761, 7.705], [10.388, 4.473, 11.797], [6.375, 6.976, 10.304], [3.549, 8.567, 6.159], [7.71, 10.076, 8.096], [3.365, 7.965, 11.26], [1.187, 5.456, 11.393], [2.926, 2.761, 8.574], [8.186, 3.61, 5.41], [1.425, 3.113, 6.32], [6.046, 9.501, 10.297], [8.666, 9.311, 12.022], [8.536, 0.282, 12.625], [6.173, 8.223, 11.286], [8.421, 2.818, 12.276], [6.237, 1.315, 12.227], [0.798, 8.146, 11.86], [9.304, 6.249, 5.666], [7.235, 2.443, 6.084], [7.643, 9.903, 6.485], [7.726, 0.898, 5.793], [8.9, 3.537, 9.824], [2.321, 4.418, 11.92], [0.268, 4.088, 5.749], [0.856, 7.983, 5.851], [8.223, 4.774, 24.538], [9.314, 8.221, 20.919], [1.679, 3.021, 24.162], [9.889, 5.047, 17.33], [8.22, 1.275, 24.534], [0.207, 10.022, 22.777], [9.594, 8.272, 23.063], [6.794, 1.242, 20.631], [1.527, 0.996, 20.65], [0.205, 3.024, 22.775], [0.232, 7.31, 15.202], [5.856, 7.452, 16.803], [1.706, 4.589, 20.694], [2.93, 10.029, 22.579], [3.907, 8.16, 20.934], [1.679, 10.022, 24.164], [1.68, 6.521, 24.158], [6.93, 6.522, 24.166], [6.692, 10.276, 18.556], [2.601, 2.778, 20.463], [4.345, 8.274, 23.06], [2.917, 9.908, 20.538], [2.974, 8.274, 24.53], [7.82, 9.962, 20.454], [7.851, 6.726, 20.531], [7.36, 5.118, 17.03], [6.926, 3.022, 24.163], [0.69, 6.471, 19.524], [10.476, 1.199, 19.301], [5.374, 1.34, 19.148], [0.53, 1.273, 24.59], [1.116, 5.559, 15.201], [2.974, 4.772, 24.528], [9.593, 1.272, 23.063], [10.452, 8.308, 18.973], [5.782, 8.276, 24.591], [5.455, 3.021, 22.772], [5.041, 5.411, 18.196], [9.315, 1.311, 20.968], [9.316, 2.885, 18.97], [7.982, 3.078, 20.431], [2.932, 6.524, 22.574], [1.277, 8.84, 14.745], [5.458, 6.524, 22.776], [4.341, 1.272, 23.063], [0.532, 4.775, 24.588], [3.702, 5.71, 15.862], [8.181, 10.023, 22.579], [6.928, 10.022, 24.162], [9.591, 4.773, 23.063], [8.224, 8.272, 24.536], [5.643, 5.249, 15.922], [0.532, 8.27, 24.589], [2.462, 6.576, 20.555], [0.269, 4.502, 19.12], [6.758, 4.959, 20.444], [3.767, 10.474, 18.727], [6.462, 3.086, 18.994], [6.731, 8.301, 20.572], [8.18, 6.522, 22.58], [0.208, 6.522, 22.769], [5.781, 4.772, 24.587], [4.164, 5.034, 20.792], [1.295, 2.729, 18.902], [4.344, 4.772, 23.058], [5.779, 1.272, 24.589], [2.926, 3.018, 22.575], [2.972, 1.274, 24.538], [1.106, 10.185, 18.224], [8.177, 3.026, 22.578], [0.088, 7.736, 17.09], [5.46, 10.023, 22.77], [4.128, 1.216, 20.924], [6.226, 6.511, 14.478], [9.32, 4.753, 20.809], [5.254, 4.459, 19.473], [6.932, 0.262, 16.843], [8.74, 6.878, 15.501], [5.479, 1.289, 16.883], [5.435, 3.501, 15.166], [4.07, 3.024, 19.106], [9.273, 10.02, 19.055], [2.32, 4.796, 16.187], [8.585, 7.064, 18.656], [1.979, 4.974, 17.826], [1.516, 8.519, 20.332], [4.486, 8.538, 14.843], [7.004, 9.564, 15.545], [2.659, 3.164, 15.778], [8.672, 6.151, 17.077], [3.001, 0.264, 15.933], [6.018, 8.04, 15.299], [4.208, 2.018, 15.274], [2.863, 8.357, 17.345], [2.273, 8.826, 12.234], [2.974, 9.554, 14.198], [2.66, 9.933, 17.408], [2.717, 6.574, 10.964]]}, "structure_after_r2SCAN": {"cell_angstrom": [10.5, 10.5, 30.0], "elements": "O O O Si O O Si Si O O O O O O Si O O Si Si O O O Si O O Si Si Si Si O O O Si Si O O O O O O O O O Si O Si O O O O O O Si Si Si O Si O Si O Si O O Si O Si Si O O O O O O O Hf O O O Hf O O O Hf O O O O Hf Hf Hf O Hf Hf Hf O Hf Hf O Hf O Hf Hf O O O Hf Hf O O O O O Hf O O O Hf O O O Hf Hf O Hf O Hf Hf O O O O O O O O O Hf O O O O O O O O O O V V O O O O O V O O O O O O V O V Sc O O Sc V O", "tags": "00101011101100111000011000001111010101111000110011001100011111110000110021212221121112122211212111211121221221111212221222212111111222112222121211111111111111111111111111", "positions_angstrom": [[1.993, 1.491, 9.004], [4.124, 2.274, 7.607], [10.097, 8.811, 12.647], [9.264, 4.665, 6.083], [8.815, 9.224, 10.402], [5.684, 2.677, 5.576], [4.698, 9.876, 9.634], [3.719, 3.791, 11.429], [7.982, 1.115, 10.217], [8.797, 4.752, 7.637], [7.415, 8.193, 12.33], [0.776, 5.708, 9.762], [2.145, 7.383, 8.067], [10.11, 0.345, 8.759], [6.392, 5.174, 10.738], [9.185, -0.231, 16.705], [3.539, 3.476, 9.854], [0.971, 0.713, 7.996], [4.201, 2.12, 6.001], [4.209, 0.537, 5.639], [8.827, 8.846, 6.092], [3.852, 2.47, 12.337], [8.658, 10.447, 9.337], [0.707, 1.694, 6.714], [6.186, 9.282, 6.072], [2.077, 8.446, 6.834], [9.853, 7.606, 6.402], [4.667, 9.713, 6.46], [4.716, 1.142, 12.119], [4.717, 7.994, 12.091], [7.78, 5.033, 11.55], [6.551, 4.492, 9.276], [0.854, 7.152, 9.032], [9.012, 3.975, 11.354], [7.365, 2.613, 7.706], [5.101, 4.643, 11.544], [4.688, 10.034, 8.048], [3.603, 8.712, 9.84], [0.832, 6.6, 12.508], [0.741, 8.2, 10.297], [4.487, 0.189, 13.419], [10.065, 7.369, 8.028], [2.804, 2.816, 5.428], [7.881, 3.848, 8.624], [4.312, 0.593, 10.624], [7.802, 1.419, 11.802], [1.689, 9.894, 7.439], [1.978, 3.761, 7.705], [10.448, 4.486, 11.742], [6.206, 6.743, 10.412], [3.549, 8.567, 6.159], [7.71, 10.076, 8.096], [3.345, 7.888, 11.168], [1.278, 5.417, 11.324], [2.926, 2.761, 8.574], [8.186, 3.61, 5.41], [1.425, 3.113, 6.32], [6.09, 9.319, 10.292], [8.661, 9.209, 12.014], [8.321, 0.139, 12.65], [6.176, 8.06, 11.301], [8.668, 2.683, 12.275], [6.25, 1.624, 12.081], [0.841, 8.132, 11.916], [9.304, 6.249, 5.666], [7.235, 2.443, 6.084], [7.643, 9.903, 6.485], [7.726, 0.898, 5.793], [8.922, 3.502, 9.802], [2.352, 4.391, 12.002], [0.268, 4.088, 5.749], [0.856, 7.983, 5.851], [8.853, 3.228, 24.229], [9.953, 6.743, 20.624], [2.308, 1.475, 23.853], [10.999, 3.6, 17.04], [8.85, -0.272, 24.225], [0.837, 8.476, 22.468], [10.223, 6.725, 22.754], [7.44, -0.308, 20.373], [2.221, -0.49, 20.239], [0.835, 1.477, 22.466], [1.122, 6.175, 14.806], [6.56, 6.328, 16.634], [2.312, 3.076, 20.488], [3.56, 8.483, 22.27], [4.556, 6.639, 20.634], [2.309, 8.476, 23.855], [2.309, 4.974, 23.849], [7.56, 4.976, 23.857], [7.445, 8.827, 18.244], [3.312, 1.33, 20.116], [4.975, 6.728, 22.751], [3.631, 8.39, 20.225], [3.603, 6.728, 24.221], [8.502, 8.425, 20.167], [8.549, 5.202, 20.191], [8.357, 3.762, 16.664], [7.556, 1.475, 23.854], [1.143, 5.004, 19.481], [11.166, -0.244, 18.929], [6.057, -0.172, 18.861], [1.16, -0.273, 24.281], [2.176, 4.595, 15.13], [3.604, 3.225, 24.219], [10.223, -0.274, 22.754], [11.08, 6.82, 18.664], [6.412, 6.73, 24.282], [6.085, 1.475, 22.463], [6.008, 3.975, 17.954], [9.986, -0.199, 20.638], [9.982, 1.446, 18.706], [8.642, 1.501, 20.173], [3.562, 4.978, 22.265], [2.135, 7.819, 14.639], [6.088, 4.978, 22.467], [4.97, -0.275, 22.754], [1.162, 3.229, 24.279], [4.614, 4.667, 15.877], [8.811, 8.476, 22.27], [7.558, 8.476, 23.853], [10.221, 3.226, 22.754], [8.854, 6.726, 24.227], [6.578, 4.167, 15.783], [1.162, 6.723, 24.28], [3.114, 5.01, 20.046], [0.853, 3.05, 19.013], [7.426, 3.416, 20.231], [4.437, 9.013, 18.405], [7.176, 1.559, 18.729], [7.414, 6.754, 20.188], [8.81, 4.976, 22.271], [0.838, 4.975, 22.46], [6.411, 3.226, 24.278], [4.809, 3.372, 20.477], [1.981, 1.374, 18.589], [4.974, 3.226, 22.749], [6.409, -0.275, 24.28], [3.556, 1.472, 22.266], [3.602, -0.272, 24.229], [1.711, 8.83, 17.749], [8.807, 1.48, 22.269], [0.665, 6.356, 16.739], [6.09, 8.477, 22.461], [4.798, -0.285, 20.613], [6.987, 5.497, 14.298], [9.943, 3.204, 20.568], [6.008, 2.937, 19.197], [7.82, -1.053, 16.625], [9.786, 5.25, 15.033], [6.355, -0.039, 16.621], [6.154, 2.439, 15.069], [4.79, 1.518, 18.725], [9.975, 8.527, 18.792], [3.231, 3.927, 16.374], [9.353, 5.493, 18.323], [3.13, 4.216, 18.143], [2.307, 7.034, 19.683], [5.308, 7.755, 14.664], [8.012, 8.249, 15.335], [3.485, 2.296, 16.067], [9.763, 4.702, 16.666], [3.731, -0.743, 15.799], [6.717, 6.983, 15.139], [4.931, 1.004, 15.392], [3.55, 7.054, 16.838], [2.34, 8.764, 12.187], [3.706, 8.775, 14.006], [3.296, 8.605, 17.053], [2.762, 6.464, 10.932]]}, "run_times": ["melt and quench of 2 cells with the learned potential PET-MAD, 64 runs (170 atoms): 3,135 to 6,532 s each on 4 vCPUs (AMD EPYC).", "r²SCAN relaxation, 127 runs (170 atoms): 95 to 1,466 s each on 16 vCPUs (AMD EPYC, Intel Xeon).", "HSE06 single point, 4 runs (170 atoms): 606 to 835 s each on 16 vCPUs (AMD EPYC)."]}